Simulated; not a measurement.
{"formula": "Mg2OsH4", "space_group": "Cmcm", "property": "Bader charges", "method": {"name": "r²SCAN, with Bader's analysis of the density", "program": "our DFT code", "known_error": "In our tests on over 100 crystals, our DFT code's and VASP's mean charges of an element differed by 0.01 e in the median, and by about 0.3 e at most, in perchlorates, where our DFT code's match a calculation with all the electrons."}, "notes": ["Sites are numbered by element in the order of the structure's list, and are given only where an element's atoms differ by 0.05 e or more.", "A Bader charge is not an oxidation state: in a salt it's usually smaller, and in an alloy it also counts how the atoms share the space.", "Our own script averages the atoms' charges, and gives any maximum of the density on a bond between two like atoms of a non-metal or metalloid to those atoms.", "The values leave out spin–orbit coupling.", "The remaining notes are on the crystal's structure and ground state.", "The gap in r²SCAN is typically 20 to 30% too narrow, by our tests.", "With spin–orbit coupling a gap in r²SCAN is usually too narrow, so it needn't be nearer the real one than the gap without."], "values": {"mean_charges_e": {"Mg": 1.65, "Os": -1.18, "H": -0.53}, "charges_of_unlike_sites_e": {"H1": -0.48, "H2": -0.58}, "mean_basin_volumes_Å3": {"Mg": 5.9, "Os": 24.1, "H": 8.8}}, "structure": {"cell": {"a": 7.041, "b": 8.384, "c": 4.808}, "sites": [["Mg", "8g", 0.2067, 0.1413, 0.25], ["Os", "4c", 0, 0.8658, 0.25], ["H", "8f", 0, 0.2808, 0.5149], ["H", "8g", 0.2396, 0.8853, 0.25]], "relaxed_in": "r²SCAN", "starting_structure": "a calculated one, made by putting other elements into a structure from the Materials Project or the Crystallography Open Database and relaxing it with the learned potential PET-OMat"}, "ground_state": {"method": "r²SCAN", "program": "our DFT code", "energy_above_hull_meV_per_atom": 0, "magnetic_order": "none"}, "run_times": {"this_property": ["Our DFT code, r²SCAN single point with Bader charges (14 atoms, 288 k-points): 31 s on 4 vCPUs (Intel Xeon)."]}}